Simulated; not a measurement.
{"formula": "Sr2ZnPdO5", "space_group": "Cmc2_1", "property": "point defect", "of": {"defect": "N on O's site", "site": ["O", "4a", 0, 0.2745, 0.0289]}, "method": {"name": "r²SCAN supercell at one k-point, searched from several starting structures in PBEsol, corrected for its size, and set against HSE06's band edges", "program": "VASP 6.6.1, with our DFT code for the band edges and the permittivity, and pydefect 0.10.1 for the correction", "known_error": "Twenty-four acceptors' levels were 0.26 eV from measured ones on average, and mostly too deep; formation energies were 0.5 eV off for Schottky and Frenkel pairs, nearly all in halides, and a like calculation of neutral oxygen vacancies was 0.8 eV off."}, "notes": ["Charges from +1 to −1 were calculated, in a supercell of 90 atoms whose images lie 10.3 Å apart. There, at one mean-value k-point, away from Γ, VASP relaxed ten defect structures with PBEsol, and then, with r²SCAN, the best at each charge that the defect held. A relaxation stops, often at its first step in the second functional, once it is predicted to gain under 4 meV more in the first or 8 meV in the second, and that gain is counted. One that runs out of steps may have up to 50 meV left. The size correction (after Kumagai and Oba) uses a static permittivity of 12.5 to 17.6 by axis. Of three sites it is on the one that is lowest at a charge of −1, by 0.59 and 1.23 eV in PBEsol. Its other charges were started only there, and on another site its levels may differ. Of the five sites that O has, only three were calculated.", "The remaining notes are on the crystal's structure and ground state.", "The gap of an oxide of Zn, Cd, In or tetravalent Sn in r²SCAN is often half the real one."], "caution": "Some of these results are doubtful; see the notes after them.", "structure": {"cell": {"a": 3.28, "b": 14.184, "c": 10.296}, "sites": [["Sr", "4a", 0, 0.0998, 0], ["Sr", "4a", 0, 0.1297, 0.3717], ["Zn", "4a", 0, 0.4496, 0.2193], ["Pd", "4a", 0, 0.2174, 0.6521], ["O", "4a", 0, 0.0723, 0.6232], ["O", "4a", 0, 0.2745, 0.0289], ["O", "4a", 0, 0.2989, 0.2735], ["O", "4a", 0, 0.358, 0.678], ["O", "4a", 0, 0.4989, 0.3881]], "relaxed_in": "r²SCAN", "starting_structure": "a calculated one from the Alexandria database"}, "values": {"host_band_gap_eV": 1.92, "stable_charges": [1, 0, -1], "transition_levels": [{"charges": "+1/0", "above_valence_band_eV": 0.3, "below_conduction_band_eV": 1.62}, {"charges": "0/-1", "above_valence_band_eV": 1.71, "below_conduction_band_eV": 0.21}], "formation_energy_with_fermi_level_at_valence_band_top_eV": {"+1": 3.87, "0": 4.17, "-1": 5.87}, "formation_energy_with_fermi_level_in_mid_gap_eV": 4.17, "growth_for_these_energies": {"chemical_potentials_from_elements_at_0_K_eV": {"N": -1.09, "O": -0.39}, "in_equilibrium_with": ["the phases into which the crystal would decompose, in its place", "solid ZnO from the Materials Project", "solid Sr₂Pd₃O₈ from Alexandria", "solid Sr₃ZnPdO₆ (structure by analogy)", "solid Sr(NO₃)₂ from the Materials Project", "solid SrPd₃O₄ from the Materials Project"]}, "unpaired_electrons": {"+1": 0, "0": 1, "-1": 0}, "capture_of_a_carrier": {"charge_before": -1, "captures": "hole", "zero_phonon_line_eV": 1.71, "relaxation_energy_eV": 0.44, "mean_phonon_energy_meV": 48, "huang_rhys_factor": 9.1, "classical_barrier_to_nonradiative_capture_eV": 0.93, "emission_peak_if_radiative_eV": 1.27, "emission_width_at_300_K_eV": 0.4}}, "ground_state": {"method": "r²SCAN", "program": "our DFT code", "energy_above_hull_meV_per_atom": 63, "magnetic_order": "none"}, "notes_on_the_results": {"notes": ["Aligned by the mean electrostatic potential, HSE06's valence-band top lies 0.91 eV below r²SCAN's, and its conduction-band bottom 0.35 eV above r²SCAN's, whose gap is 0.65 eV with the supercell's settings. Unless it is said below, a deep level stays put while those edges move, so its depth changes by that edge's shift.", "At a charge of −1, it has 2 Pd at 2.05 Å and 3 Sr at 2.55 to 2.66 Å, where O had 2 Pd at 2.08 Å and 3 Sr at 2.50 to 2.68 Å. At a charge of 0, with one unpaired electron and 75% of the atoms' spin on one N, it has 2 Pd at 2.01 Å and 3 Sr at 2.63 to 2.76 Å, where O had 2 Pd at 2.08 Å and 3 Sr at 2.50 to 2.68 Å. At a charge of +1, it has 2 Pd at 1.98 Å and 3 Sr at 2.59 to 2.74 Å, where O had 2 Pd at 2.08 Å and 3 Sr at 2.50 to 2.68 Å.", "By these energies the crystal can't form from O₂ at 1000 K and 1 bar (−1.10 eV for O), so, of the growths that its competing phases allow, the one that needs the least of that gas is taken, whether or not it is the best. These energies put the crystal 63 meV per atom above its competing phases of other formulas, so it is taken as level with them, which narrows the chemical potentials' range or fixes them.", "At a charge of −1 the defect can capture a hole from the valence-band top, which frees 1.71 eV. The atoms then move, by 1.5 amu^½ Å in mass-weighted distance, and give 0.44 eV to phonons, so the emission peaks at 1.27 eV. Of that relaxation, 0.19 eV is the correction for the cell's size, mostly for the ions' polarisation beyond it. The motion and its forces are only those within the cell. By the forces that set off that motion, the phonons' mean energy is 48 meV, and so the Huang–Rhys factor is 9.1. That makes the band 0.34 eV wide at half its height in the cold, and 0.40 eV at 300 K. The two states' parabolas cross 0.93 eV up, which is the classical barrier to capture without light. Any error in HSE06's gap passes into these energies. Stiff modes rule the phonons' mean energy, so the Huang–Rhys factor is a lower bound. In our tests in GaN, this method's emission peaks were 0.15 to 0.9 eV too low.", "Not every starting structure settled in the search for a distortion that traps a hole at a charge of −1, so a lower state at a charge of 0 may have been missed.", "No growth is in equilibrium with so unstable a crystal. Its own atoms' chemical potentials are on average 0.06 eV higher than those that are used, and one element's may be many times that, which would shift the formation energies, but not the levels.", "The level (+1/0) lies inside r²SCAN's own valence band, and would leave the gap if it moved with that edge to HSE06's. The level (0/−1) lies inside r²SCAN's own conduction band, and would leave the gap if it moved with that edge to HSE06's. By this method, the last electron at a charge of −1 is bound hardly more deeply, if at all, than one that traps itself in the perfect crystal, which gains perhaps 0.32 eV with its self-interaction avoided. So it may belong or pass to the host, and that charge may not be stable. Only the nearest neighbours are listed, so longer bonds may be left out."]}, "run_times": {"this_property": ["Our DFT code, r²SCAN single point (18 atoms, 81 k-points): 49 s on 4 vCPUs (Intel Xeon).", "Our DFT code, HSE06 single point with band energies (18 atoms, 80 k-points, bands at 4 k-points): 2.2 min on 16 vCPUs (AMD EPYC).", "Our DFT code, r²SCAN single point with band energies (18 atoms, 80 k-points, bands at 4 k-points): 23 s on 4 vCPUs (Intel Xeon).", "Our DFT code, r²SCAN DFPT Γ-point phonons, permittivity and Born charges with their ground state (18 atoms, 120 k-points, further k-points of its own for the field's response): 76 s on 16 vCPUs (AMD EPYC).", "pydefect, finite-size charge corrections, 11 runs: 2 to 3 s each on 4 vCPUs, summing to 24 s.", "Its runs, timed or not, include those on the perfect crystal, and any on an element, but not those behind its hull of competing phases."]}}